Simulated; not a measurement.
{"material": "amorphous W₇₃Ni₂₇", "family": "amorphous metals", "design": {"base": "W", "second": "Ni", "second_percent": 27, "third": null, "third_percent": 0, "fourth": null, "fourth_percent": 0}, "nominal_atomic_percent": {"Ni": 27.0, "W": 73.0}, "method": "One cell of this glass, which learned potentials quenched from the melt and DFT then relaxed. One cell's values scatter about the glass's. So fast a quench leaves more disorder than a real glass has, and the composition may really crystallise or unmix. VASP then calculated the cells in r²SCAN at one k-point, without spin. A cell counts as relaxed if no force is over 0.15 eV/Å. For the moduli, our DFT code relaxed the atoms of this cell further, to a tolerance of 0.01 eV/Å, in r²SCAN at one k-point, at VASP's volume and with spin treated as in VASP. No atom moved by more than 0.02 Å. Our DFT code then relaxed the atoms again under each of six strains, at ±1%. A cell gives no moduli if an atom then moves by over 0.15 Å. One k-point is coarse for a metal, so a finer mesh could move the moduli either way. The moduli are Voigt's averages, an upper bound. Neighbours are counted within the mean of their solid-angle shells, and their means are over the atoms. The mean bond length averages each kind of bond's median. The formation energy is from the elements' crystals and molecules, whose runs had their own cutoff and k-meshes, with no correction.", "check_against_measurements": {"summary": "Against measurements on amorphous metals, this method's mean error, and its root-mean-square error in a change, were: density 3% high and 9% (31 cases); Young's modulus 9% low and 17% (58 cases, and 2 with no value). Over amorphous materials of all sorts, they were 1% high and 2% for 50 bond lengths, and 1% high and 13% for 53 coordination numbers. No formation energy or thermal conductivity was compared. Magnetisations were compared almost only for alloys rich in Fe, Co and Ni. The spins start parallel, so a dilute alloy can keep a moment here and really be no ferromagnet, as Co₄₅Y₅₅ did, with 0.12 T. Moduli for which DFT relaxed the atoms under strain, as here, weren't compared with measurements. In those that were, a learned potential proposed how the atoms shift, which relaxes them less fully, and so gives stiffer values. So this record's method is probably further below measured moduli, on average, than that comparison shows.", "properties": {"density": {"bar": "missed, with an error in a change of 9%, against a bar of 5.5% and 80% for predicting no change", "least_change_taken_as_resolved": "10%"}, "Young's modulus": {"bar": "unchecked", "least_change_taken_as_resolved": "22%"}}}, "atoms_in_the_cell": {"Ni": 27, "W": 73}, "density_g_per_cm3": 16.893, "youngs_modulus_gpa": 177.375, "mean_coordination": 12.58, "mean_bond_length_angstrom": 2.765, "formation_energy_ev_per_atom": 0.288, "bulk_modulus_gpa": 276.552, "shear_modulus_gpa": 63.662, "failures": [], "structure_from_the_learned_potential": {"cubic_cell_side_angstrom": 11.366, "positions_angstrom": {"Ni": [[10.189, 1.606, 2.722], [4.883, 2.899, 10.756], [7.209, 9.891, 7.996], [4.226, 10.998, 2.019], [4.799, 10.899, 7.705], [1.31, 1.034, 10.553], [5.685, 0.843, 9.653], [11.06, 5.357, 4.093], [1.678, 6.917, 3.504], [2.532, 3.226, 11.013], [2.514, 7.045, 1.158], [7.124, 7.368, 7.972], [4.85, 7.746, 1.185], [8.705, 9.23, 3.441], [9.595, 1.698, 6.64], [6.602, 6.474, 5.607], [8.667, 6.389, 0.654], [10.989, 5.648, 8.298], [3.422, 4.417, 9.239], [6.411, 6.124, 1.854], [3.299, 3.017, 3.907], [3.507, 9.354, 0.223], [6.09, 10.2, 0.219], [6.617, 11.057, 5.868], [1.829, 10.96, 1.371], [1.023, 8.795, 2.237], [10.261, 9.692, 5.348]], "W": [[5.974, 7.974, 3.684], [4.164, 5.929, 3.061], [7.451, 2.823, 9.754], [0.602, 7.026, 6.081], [2.348, 2.687, 6.363], [6.417, 10.536, 3.203], [2.521, 11.296, 6.627], [6.342, 7.067, 10.746], [8.002, 0.01, 10.238], [10.972, 10.62, 3.103], [8.414, 5.792, 9.299], [7.698, 2.25, 2.829], [9.998, 8.754, 1.178], [4.166, 5.29, 0.299], [8.272, 8.737, 10.102], [3.481, 7.241, 9.928], [8.586, 6.501, 3.396], [10.021, 4.389, 10.737], [4.285, 10.279, 4.851], [3.109, 8.631, 7.316], [0.521, 1.011, 7.951], [5.222, 9.16, 9.467], [5.203, 1.453, 3.507], [7.366, 8.457, 1.447], [0.731, 2.841, 3.631], [0.072, 3.955, 6.35], [9.293, 5.938, 6.088], [10.72, 7.834, 3.841], [2.389, 10.278, 9.28], [8.689, 0.244, 4.545], [5.045, 3.63, 2.064], [2.452, 0.61, 3.921], [1.567, 9.32, 4.777], [9.424, 10.817, 7.506], [3.68, 7.205, 5.274], [0.492, 9.771, 7.155], [1.157, 8.674, 11.225], [8.429, 11.08, 1.648], [1.325, 5.566, 10.588], [7.171, 4.528, 7.082], [8.931, 2.109, 0.53], [7.197, 4.275, 0.497], [7.061, 2.439, 5.542], [8.064, 8.569, 5.688], [10.815, 10.047, 9.684], [4.811, 6.268, 7.566], [4.707, 4.408, 5.545], [0.051, 0.778, 5.233], [5.824, 4.994, 9.55], [6.885, 4.605, 3.878], [10.115, 1.579, 9.689], [2.092, 4.958, 4.836], [4.637, 1.476, 6.035], [2.019, 4.585, 2.004], [9.721, 8.032, 7.727], [2.247, 5.55, 7.5], [6.101, 1.324, 0.888], [3.394, 8.816, 2.853], [11.316, 6.359, 1.528], [5.614, 8.762, 6.492], [0.844, 3.375, 9.092], [2.902, 1.911, 1.618], [10.834, 0.098, 0.565], [3.137, 1.732, 8.79], [9.423, 3.6, 8.0], [1.054, 7.723, 8.758], [10.43, 7.178, 10.351], [3.8, 0.301, 11.001], [0.299, 2.908, 0.726], [9.65, 4.257, 2.165], [7.358, 1.141, 7.777], [9.44, 3.297, 4.687], [5.223, 3.047, 7.963]]}}, "structure_relaxed_by_dft": {"cubic_cell_side_angstrom": 11.383, "positions_angstrom": {"Ni": [[10.159, 1.599, 2.69], [4.875, 2.876, 10.725], [7.234, 9.912, 8.026], [4.287, 10.954, 1.998], [4.771, 10.895, 7.658], [1.411, 1.181, 10.64], [5.668, 0.859, 9.545], [11.061, 5.343, 4.082], [1.67, 6.898, 3.494], [2.553, 3.343, 11.06], [2.535, 7.03, 1.186], [7.081, 7.434, 8.076], [4.885, 7.706, 1.295], [8.718, 9.255, 3.492], [9.61, 1.741, 6.575], [6.703, 6.494, 5.648], [8.679, 6.354, 0.689], [11.013, 5.629, 8.357], [3.445, 4.44, 9.253], [6.465, 6.066, 1.871], [3.344, 3.102, 3.846], [3.543, 9.298, 0.222], [6.118, 10.13, 0.244], [6.628, 11.061, 5.861], [1.881, 10.897, 1.317], [1.002, 8.782, 2.25], [10.275, 9.802, 5.329]], "W": [[5.933, 7.94, 3.734], [4.197, 5.894, 3.101], [7.456, 2.808, 9.721], [0.618, 7.016, 6.094], [2.3, 2.662, 6.255], [6.466, 10.556, 3.209], [2.489, 11.277, 6.62], [6.331, 7.137, 10.793], [7.993, 0.037, 10.204], [10.967, 10.629, 3.062], [8.419, 5.798, 9.3], [7.662, 2.202, 2.788], [9.998, 8.712, 1.241], [4.182, 5.308, 0.266], [8.254, 8.776, 10.203], [3.451, 7.279, 9.964], [8.603, 6.495, 3.464], [10.048, 4.387, 10.743], [4.291, 10.289, 4.87], [3.085, 8.639, 7.378], [0.531, 0.959, 7.996], [5.227, 9.187, 9.441], [5.18, 1.414, 3.496], [7.373, 8.409, 1.555], [0.739, 2.851, 3.577], [0.066, 4.006, 6.342], [9.357, 5.97, 6.124], [10.736, 7.865, 3.899], [2.283, 10.283, 9.385], [8.722, 0.281, 4.519], [5.071, 3.58, 2.006], [2.494, 0.644, 3.917], [1.555, 9.34, 4.787], [9.433, 10.885, 7.492], [3.63, 7.242, 5.276], [0.437, 9.757, 7.175], [1.143, 8.63, 11.256], [8.44, 11.027, 1.562], [1.293, 5.6, 10.604], [7.212, 4.517, 7.071], [8.921, 2.059, 0.509], [7.193, 4.267, 0.426], [7.016, 2.469, 5.491], [8.1, 8.609, 5.75], [10.682, 9.987, 9.723], [4.816, 6.321, 7.577], [4.673, 4.474, 5.611], [0.085, 0.848, 5.185], [5.841, 5.035, 9.563], [6.848, 4.59, 3.872], [10.166, 1.595, 9.715], [2.064, 4.952, 4.846], [4.636, 1.476, 6.06], [2.071, 4.577, 1.977], [9.689, 8.009, 7.796], [2.251, 5.557, 7.542], [6.08, 1.266, 0.814], [3.361, 8.817, 2.869], [11.321, 6.351, 1.559], [5.626, 8.771, 6.514], [0.876, 3.377, 9.068], [2.948, 1.843, 1.586], [10.97, 0.132, 0.51], [3.122, 1.721, 8.728], [9.454, 3.601, 7.995], [1.005, 7.728, 8.784], [10.397, 7.175, 10.383], [3.844, 0.253, 10.955], [0.256, 2.946, 0.726], [9.601, 4.266, 2.144], [7.39, 1.15, 7.738], [9.44, 3.347, 4.634], [5.224, 3.128, 7.95]]}}, "run_times": ["tight r²SCAN relaxation in our DFT code, 5 runs (100 atoms): 28 to 47 s each on 16 vCPUs (AMD EPYC, Intel Xeon).", "r²SCAN relaxations in our DFT code at a strain of each sign, 25 runs (100 atoms): 56 to 152 s each on 16 vCPUs (AMD EPYC, Intel Xeon)."]}